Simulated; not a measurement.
{"formula": "Ca5PaN5", "space_group": "C2/m", "property": "band gap", "method": {"name": "HSE06, without phonons or spin–orbit coupling, but for the values that name the coupling", "program": "dft", "known_error": "In our three tests on gaps that end in an empty f level, HSE06 without spin–orbit coupling lay 0 to 1.1 eV above the measured optical gap."}, "notes": ["The change that spin–orbit coupling makes to the gap is from HSE06 made self-consistent with it.", "Coordinates of k are in the reciprocal axes of the conventional cell.", "The remaining notes are on the crystal's structure and ground state.", "Few compounds of Pa have been made, so a missing competing phase is likelier than usual."], "values": {"band_gap_eV": 0.82, "gap_type": "indirect, but nearly direct", "valence_top_at": "zone-boundary point k = (1, 0, 0)", "conduction_bottom_at": "Γ", "least_direct_gap_eV": 0.84, "least_direct_gap_at": "Γ", "band_gap_with_spin_orbit_eV": 0.61, "gap_type_with_spin_orbit": "direct, or nearly so", "least_direct_gap_with_spin_orbit_eV": 0.61}, "structure": {"cell": {"a": 11.351, "b": 4.898, "c": 6.973, "beta": 108.49}, "sites": [["Ca", "2a", 0, 0, 0], ["Ca", "4i", 0.3084, 0, 0.1728], ["Ca", "4i", 0.3224, 0, 0.6429], ["Pa", "2c", 0, 0, 0.5], ["N", "2d", 0, 0.5, 0.5], ["N", "4i", 0.1472, 0, 0.3342], ["N", "4i", 0.1556, 0, 0.8152]], "relaxed_in": "r²SCAN", "starting_structure": "a calculated one from the Alexandria database"}, "ground_state": {"method": "r²SCAN", "program": "dft", "energy_above_hull_meV_per_atom": 33, "band_gap_eV": 0.17, "band_gap_with_spin_orbit_eV": 0.0, "magnetic_order": "none"}, "notes_on_the_results": {"notes": ["The remaining notes are on the crystal's structure and ground state.", "Spin–orbit coupling takes the ground state's density of states at the Fermi level from 0.00 to 0.04 per eV per atom."]}, "run_times": {"this_property": ["HSE06 single point with band energies, 4 runs (11 atoms): from 1.8 min (60 k-points, bands at 5 k-points) to 2.7 min (100 k-points, bands at 5 k-points) on 16 vCPUs (Intel Xeon), summing to 8.5 min.", "HSE06 single point, 2 runs (11 atoms): 68 s (60 k-points) and 75 s (100 k-points) on 16 vCPUs (Intel Xeon).", "HSE06+SOC single point with band energies, 2 runs (11 atoms, 60 k-points): 7.9 min (bands at 1 k-point) and 16 min (bands at 5 k-points) on 16 vCPUs (Intel Xeon).", "Together these used 9.4 vCPU-hours."]}}